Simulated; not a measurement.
{"formula": "Ca(BH4)2", "space_group": "Fddd", "property": "lattice thermal conductivity", "of": {"temperature_K": 300}, "method": {"name": "the phonons' Boltzmann equation by relaxation times, with three-phonon and isotope scattering, and wave-like tunnelling between branches, on forces from r²SCAN", "program": "The DFT code and phono3py 4.13, with our own scripts for the force constants", "known_error": "In our tests near 300 K, some in PBEsol, crystals that were too anharmonic for this method or had imaginary modes came out at 0.3 to 4 times the measured value."}, "notes": ["The crystal is taken as perfectly ordered, and any mixing of its elements on one kind of site, as in a solid solution, would usually lower the conductivity, and greatly if their masses differ widely.", "Hydrogen's zero-point motion is large, and its effect on the force constants is left out. An element's sites are numbered in the order in which the structure lists them.", "Wavevectors q are in the reciprocal axes of the conventional cell.", "The remaining notes are on the crystal's structure and ground state.", "The gap in r²SCAN is typically 20 to 30% too narrow, by our tests."], "caution": "Some of these results are doubtful; see the notes after them.", "structure": {"origin_choice": 2, "cell": {"a": 7.351, "b": 8.746, "c": 12.969}, "sites": [["Ca", "8a", 0.125, 0.125, 0.125], ["B", "16g", 0.125, 0.125, 0.3487], ["H", "32h", 0.0119, 0.3719, 0.205], ["H", "32h", 0.1108, 0.0126, 0.4031]], "relaxed_in": "r²SCAN", "starting_structure": "a calculated one from the Materials Project"}, "values": {"conductivity_W_per_m_K": null}, "ground_state": {"method": "r²SCAN", "program": "dft", "energy_above_hull_meV_per_atom": 0, "magnetic_order": "none"}, "notes_on_the_results": {"notes": ["The conductivity isn't settled, since the fitted force constants give imaginary phonons, among them one of 38i cm⁻¹ at the zone-boundary point q = (0, 1, 0) (in the Brillouin zone of Fddd), with 55% of its kinetic energy on B and 42% on H (39% on H2), so the crystal may be unstable at 0 K in this method, though the error from the fit or the k-points can be as large in a soft mode.", "With the imaginary modes simply left out, phono3py gives 1.7 W/(m K) at 300 K, as a mean over directions, with principal values from 1.2 to 2.5. That is by relaxation times and tunnelling, and without four-phonon scattering. It may be far off, and counts as no value. In our test in DFT, five real crystals with modes of up to 110i cm⁻¹ came out at 0.3 to 1.9 times their measured conductivities.", "Its harmonic spectrum, by frozen waves, leaves it unsettled whether any mode is imaginary. The lowest came out at 47i cm⁻¹ at the zone-boundary point q = (0, 1, 0).", "The remaining notes are on the crystal's structure and ground state.", "The crystal's relaxation began in space group Fdd2 with 22 atoms in the primitive cell, and ended within 0.03 Å of the higher symmetry of space group Fddd."]}, "run_times": {"this_property": ["Drawing of randomly displaced supercells: 3 s on 4 vCPUs (AMD EPYC).", "r²SCAN single point, 68 runs: from 4 s (66 atoms, 9 k-points) to 17 s (88 atoms, 18 k-points) on 16 vCPUs (AMD EPYC), summing to 10 min.", "r²SCAN DFPT permittivity and Born charges with their ground state (22 atoms, 45 k-points, further k-points of its own for the field's response): 9 s on 16 vCPUs (AMD EPYC).", "phono3py, harmonic phonons, after a fit of force constants to given forces (22 atoms, 300 q-points): 55 s on 16 vCPUs (AMD EPYC).", "phono3py, phonon Boltzmann transport by relaxation times with three-phonon scattering, after a fit of force constants to given forces (22 atoms, 300 q-points): 2.4 min on 16 vCPUs (AMD EPYC).", "Together these used 3.7 vCPU-hours."]}}